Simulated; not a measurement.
{"formula": "Sb3AsS6", "space_group": "Pmc2_1", "property": "surface energy and band edges", "of": {"face": "(0 0 1)", "terminations": ["S, with Sb at 0.73 Å beneath it as cut", "S, with Sb at 0.66 Å beneath it as cut"]}, "method": {"name": "r²SCAN+rVV10 on a slab", "program": "dft"}, "notes": ["The cut breaks no bond between nearest neighbours.", "The slab's two sides differ, so its energy and stress are their means, and any pair of numbers is in the order of the terminations.", "The slab is bare and stoichiometric. A learned potential (PET-OMat) chose its cut.", "The values leave out spin–orbit coupling.", "The remaining notes are on the crystal's structure and ground state.", "Without spin–orbit coupling, a narrow gap in r²SCAN+rVV10 of a compound of Sb, Te, Hg or Tl can be too wide as well as too narrow."], "caution": "Some of these results are doubtful; see the notes after them.", "structure": {"cell": {"a": 3.766, "b": 11.061, "c": 11.528}, "sites": [["Sb", "2a", 0, 0.0827, 0], ["Sb", "2a", 0, 0.2861, 0.3198], ["Sb", "2b", 0.5, 0.2232, 0.6129], ["As", "2b", 0.5, 0.4296, 0.9162], ["S", "2a", 0, 0.0628, 0.6706], ["S", "2a", 0, 0.3148, 0.8452], ["S", "2a", 0, 0.3834, 0.512], ["S", "2b", 0.5, 0.1324, 0.4167], ["S", "2b", 0.5, 0.1965, 0.0947], ["S", "2b", 0.5, 0.4495, 0.257]], "relaxed_in": "r²SCAN+rVV10", "starting_structure": "a calculated one from the Materials Project", "slab": {"atoms": 40, "thickness_A": 23.1, "surface_cell": {"a": 3.77, "b": 11.06, "gamma": 90.0}}}, "values": {"mean_surface_energy_J_per_m2": null, "ionisation_energy_eV": null, "electron_affinity_eV": null}, "ground_state": {"method": "r²SCAN+rVV10", "program": "dft", "energy_above_hull_meV_per_atom": 20, "magnetic_order": "none"}, "notes_on_the_results": {"notes": ["As cut, the slab has an electric field inside, from a polar cut or from charge that passes between its sides, and it wasn't relaxed. Another termination of this face needn't have one. Such a field tilts a slab's levels, and makes its energy depend on its thickness. So its figures are unreliable, and none is given as a value."], "on_the_method": {"known_error": "None applies, since it gives no value."}}, "run_times": {"this_property": ["The learned potential PET-OMat, first guess at the structure, which DFT may not use (20 atoms): 8 s on 4 vCPUs (Intel Xeon).", "The learned potential PET-OMat, screening and relaxations of candidate slabs, 6 runs: from 39 s (at most 128 atoms, 1 face) to 7.2 min (at most 128 atoms, 13 faces) on 16 vCPUs (AMD EPYC), summing to 20 min.", "r²SCAN+rVV10 single point, 9 runs: from 24 s (20 atoms, 96 k-points) to 2.4 min (100 atoms, 6 k-points, cell with vacuum) on 16 vCPUs (AMD EPYC), summing to 9.3 min.", "r²SCAN+rVV10 single point, 9 runs (20 atoms): from 23 s (36 k-points) to 47 s (12 k-points, cell with vacuum) on 4 vCPUs (AMD EPYC), summing to 4.9 min.", "r²SCAN+rVV10 relaxation in a fixed cell (20 atoms, 10 k-points, cell with vacuum, 11 steps): 59 s on 4 vCPUs (AMD EPYC 9R45).", "r²SCAN+rVV10 relaxation in a fixed cell, 3 runs (10 k-points, cell with vacuum): from 22 s (20 atoms, 5 steps) to 47 s (40 atoms, 9 steps) on 16 vCPUs (AMD EPYC), summing to 1.9 min.", "r²SCAN+rVV10 single point with band energies, 2 runs (40 atoms, bands at 21 k-points, cell with vacuum): 62 s (12 k-points) and 67 s (24 k-points) on 16 vCPUs (AMD EPYC).", "r²SCAN+rVV10 single point with band energies, 2 runs (20 atoms, bands at 1 k-point): 23 s (32 k-points) and 23 s (24 k-points) on 4 vCPUs (AMD EPYC).", "HSE06 single point with band energies (20 atoms, 32 k-points, bands at 1 k-point): 30 s on 32 vCPUs (AMD EPYC).", "HSE06 single point, 2 runs (20 atoms, cell with vacuum): 6.3 min (8 k-points) and 9.2 min (10 k-points) on 16 vCPUs (AMD EPYC).", "Together these used 14 vCPU-hours.", "These runs were for 8 cuts of its faces together."]}}